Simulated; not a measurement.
{"formula": "Co3Ga2Al", "space_group": "P4/mmm", "property": "magnetocrystalline anisotropy and orbital moments", "method": {"name": "r²SCAN with spin–orbit coupling, in the projected form, by second variation, summed by tetrahedra", "program": "dft", "known_error": "On 20 ferromagnetic metals in our tests, given their measured structures and orders, it had the measured easy direction for 16 and the anisotropy constant within a factor of two for 10, but another order can reverse its sign. r²SCAN has no unique form for spins that can tilt. On 60 random magnets with small cells, in the DFT code but with smearing, older PAW data and coarser k-meshes, the spin–orbit part in its multicollinear form, which we trust less, differed from the projected form's by a median of 21%, and had the other sign for 6. In the projected form, second variation came within 10% of self-consistent runs for 56 of the 58 of those that had both."}, "notes": ["The anisotropy is for 0 K, and includes the dipolar energy. We haven't tested the orbital moments against measurements.", "The remaining notes are on the crystal's structure and ground state.", "r²SCAN can give a metal moments that are too large, or that the real one lacks, and can choose the wrong order."], "values": {"anisotropy_constant_MJ_per_m3": -0.072, "anisotropy_energy_meV_per_magnetic_atom": -0.01, "easy_plane_at_right_angles_to": "c", "direction_is_clear_of_the_k_point_error": true, "orbital_moments_μB": {"spins along c": {"Co1": 0.024, "Co2": 0.02}, "spins along a": {"Co1": 0.033, "Co2": 0.025}}}, "structure": {"cell": {"a": 2.87, "c": 8.397}, "sites": [["Co", "1a", 0, 0, 0], ["Co", "2g", 0, 0, 0.3331], ["Ga", "2h", 0.5, 0.5, 0.168], ["Al", "1d", 0.5, 0.5, 0.5]], "relaxed_in": "r²SCAN", "starting_structure": "a calculated one from the Open Quantum Materials Database"}, "ground_state": {"method": "r²SCAN", "program": "dft", "energy_above_hull_meV_per_atom": 0, "magnetic_order": "antiferromagnetic"}, "notes_on_the_results": {"notes": ["In the calculated order, spins are opposed in all of the Co1–Co2 pairs at 2.80 Å and in all of the Co2–Co2 pairs at 2.80 Å. An element's sites are numbered as they come in the structure. The real crystal's pattern can be another.", "Spin–orbit coupling is added to the collinear state by second variation. In r²SCAN the spin moments within atomic spheres are Co1 ±0.76, Co2 ±0.66 μB.", "The spins lie in the plane at right angles to c. Along c they cost 0.0104 meV per magnetic atom more, so K = −0.072 MJ/m³, to within about 0.006 from the k-points and how they are summed.", "In meV per magnetic atom, the energy along a less that along c is made of −0.0058 from spin–orbit coupling in second variation with smearing, +0.0006 from removing the smearing and −0.0053 from the dipolar fields between the atoms (without a sample's shape). Half the change in each element's spin–orbit energy is Co −0.0136, Ga +0.0067, Al +0.0003. That splits what two elements cause together equally between them, and would add up to the first part if second order were exact.", "Orbital moments are means over a site's atoms, projected on orthogonalised (Löwdin) atomic orbitals, in second variation, and positive where parallel to the atom's spin.", "The dipolar part is summed over the spin density of the run without spin–orbit coupling. It leaves out each atom's field on itself, taking an atom to be all the points that lie nearest to it. With touching spheres as the atoms, it would be −0.0048 meV per magnetic atom, in place of −0.0053.", "In its projected form, r²SCAN sees the spin density only along the direction that is being tested, so a tilt of the spins away from that direction has no exchange field.", "The finest k-mesh has 4,056 points. The directions' energies are summed on it by tetrahedra, which have no smearing but converge more slowly with the k-mesh. The density, the spin and orbital moments and the elements' shares have a Gaussian smearing of 0.1 eV. The PAW data and the cutoff, of 561 eV, are the defaults of the DFT code."]}, "run_times": {"this_property": ["r²SCAN single point (12 atoms, 507 k-points, spin-polarised): 24 s on 4 vCPUs (Intel Xeon).", "NumPy and SciPy, dipolar sum over the spin density: 6 s on 4 vCPUs (Intel Xeon).", "r²SCAN single point with force-theorem magnetic anisotropy, continued from the converged state (12 atoms, 507 k-points, 4,056-point k-mesh for the non-self-consistent bands, spin-polarised): 7.0 min on 4 vCPUs (Intel Xeon).", "Together these used 30 vCPU-minutes."]}}